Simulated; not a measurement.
{"formula": "Pd7Pt5", "space_group": "C2/m", "property": "plasma frequency and Fermi velocity", "method": {"name": "r²SCAN", "program": "The DFT code and BoltzTraP2 26.3.1", "known_error": "In our tests on 28 metals, its plasma frequencies missed the measured ones by 13% in the median and were mostly too high, most of all in the magnets Fe and FeSn, at 1.7 and 2.6 times the measured."}, "notes": ["BoltzTraP2 interpolated the bands from 14054 irreducible k-points. The sums over the Fermi surface are at 300 K, without spin–orbit coupling. The plasma frequency is Drude's, unscreened. All electrons are taken to have one mean free path λ, which isn't calculated. Correlations that make electrons heavier are left out."], "caution": "The crystal's structure or ground state is in some doubt; see the notes after the results.", "values": {"plasma_frequency_eV": 5.94, "rms_fermi_velocity_1e5_m_per_s": 3.83, "resistivity_times_mean_free_path_1e-16_ohm_m2": 6.01, "lowest_plasma_frequency_eV": 4.81, "highest_plasma_frequency_eV": 6.59, "resistivity_times_mean_free_path_along_best_axis_1e-16_ohm_m2": 5.32, "resistivity_times_mean_free_path_along_worst_axis_1e-16_ohm_m2": 7.88}, "structure": {"cell": {"a": 8.293, "b": 4.692, "c": 9.784, "beta": 106.41}, "sites": [["Pd", "2a", 0, 0, 0], ["Pd", "4i", 0.0827, 0, 0.7497], ["Pd", "4i", 0.1666, 0, 0.4979], ["Pd", "4i", 0.414, 0, 0.7515], ["Pt", "2d", 0, 0.5, 0.5], ["Pt", "4i", 0.2559, 0, 0.2534], ["Pt", "4i", 0.3323, 0, 0.0023]], "relaxed_in": "r²SCAN", "starting_structure": "a calculated one from the Alexandria database"}, "ground_state": {"method": "r²SCAN", "program": "dft", "energy_above_hull_meV_per_atom": 56, "magnetic_order": "none"}, "notes_on_the_results": {"notes": ["The plasma frequency is 6.59 eV along b, 6.27 at 7° from a and 4.81 at 7° from the normal to the ab plane, with a root mean square of 5.94. On their own k-mesh, these sums have 1.40 states per eV and atom at the Fermi level.", "The resistivity times λ is 5.32 × 10⁻¹⁶ Ω m² along b, 5.44 at 6° from a and 7.88 at 6° from the normal to the ab plane, with a harmonic mean of 6.01.", "The remaining notes are on the crystal's structure and ground state.", "Another structure of this formula, one from Alexandria in space group Cm, lies 41 meV per atom below the crystal."]}, "run_times": {"this_property": ["r²SCAN single point with band energies, 43 runs (12 atoms, 288 k-points): from 21 s (bands at 703 k-points) to 74 s (bands at 320 k-points) on 16 vCPUs, summing to 29 min.", "BoltzTraP2, band interpolation and Boltzmann transport, 4 runs (12 atoms, 14 bands): from 9 s (314 irreducible k-points) to 41 s (2,333 irreducible k-points) on 4 vCPUs (AMD EPYC), summing to 73 s.", "BoltzTraP2, band interpolation and Boltzmann transport, 2 runs (12 atoms, 14 bands): 3.0 min (6,954 irreducible k-points) and 9.2 min (14,054 irreducible k-points) on 32 vCPUs (AMD EPYC).", "Together these used 14 vCPU-hours."]}}